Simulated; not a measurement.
{"formula": "Na2CrCl4", "space_group": "P2_1/c", "property": "effective masses", "method": {"name": "r²SCAN+U without spin–orbit coupling or phonons, as the bare bands' conductivity masses, averaged over each edge's carriers at 300 K", "program": "The DFT code and BoltzTraP2 26.3.1"}, "notes": ["A carrier's mass is the harmonic mean over directions.", "The distance to the next band is the least at one k-point, among the states within 0.1 eV of the edge.", "The moments are held in their order, which a real crystal may have lost at 300 K. Another order, even of nearly the same energy, can halve or double a heavy mass.", "These masses can depend strongly on the U, and with the same U two codes differed by a quarter in one of our tests. Real carriers in such a crystal may hop as small polarons, which are left out.", "The remaining notes are on the crystal's structure and ground state.", "In our tests on five chlorides and bromides, the gap in r²SCAN with a U was up to 1.5 eV too narrow.", "r²SCAN+U can choose the wrong magnetic order, or give one to a crystal that really has none."], "caution": "Some of these results are doubtful; see the notes after them.", "values": {"electron_mass_mₑ": 4.0, "electron_masses_by_direction_mₑ": {"at 20° from [101]": 2.7, "along b": 2.8, "at 11° from [10−1]": 48}, "electron_density_of_states_mass_mₑ": 5.6, "effective_density_of_conduction_states_at_300_K_per_cm3": 3.3e+20, "distance_to_the_next_conduction_band_of_its_spin_eV": 0.03, "hole_mass_mₑ": 12, "hole_masses_by_direction_mₑ": {"at 24° from a": 7.6, "along b": 14, "at 4° from [101]": 19}, "hole_density_of_states_mass_mₑ": 8.5, "effective_density_of_valence_states_at_300_K_per_cm3": 6.2e+20, "distance_to_the_next_valence_band_of_its_spin_eV": 0.0}, "structure": {"cell": {"a": 3.948, "b": 11.529, "c": 6.939, "beta": 92.33}, "sites": [["Na", "4e", 0.4845, 0.1816, 0.5941], ["Cr", "2a", 0, 0, 0], ["Cl", "4e", 0.0106, 0.6963, 0.6158], ["Cl", "4e", 0.44, 0.0473, 0.2421]], "relaxed_in": "r²SCAN+U (U = 1 eV on Cr)", "starting_structure": "a measured one from the Crystallography Open Database"}, "ground_state": {"method": "r²SCAN+U", "program": "dft", "energy_above_hull_meV_per_atom": 4, "magnetic_order": "antiferromagnetic"}, "notes_on_the_results": {"notes": ["The gap of these bands, 1.82 eV, is well under HSE06's, 3.48, but HSE06 can overstate the gaps of such compounds, so either may be the nearer.", "The magnetic cell is twice as large as the crystal's primitive cell. That folds the bands, so the next band can be the same one, brought from another wavevector.", "A check of the slopes at some points suggests that the interpolation makes the holes about 12% too heavy."], "on_the_method": {"known_error": "We have no test on magnets or on bands as narrow as its electrons' and holes', whose masses depend strongly on the functional and the U, and whose real carriers often hop as small polarons."}}, "run_times": {"this_property": ["r²SCAN+U single point with band energies, 6 runs (28 atoms, 72 k-points, spin-polarised): from 22 s (bands at 1 k-point) to 2.0 min (bands at 320 k-points) on 16 vCPUs (AMD EPYC), summing to 7.5 min.", "BoltzTraP2, band interpolation and Boltzmann transport (28 atoms, 8 bands, 366 irreducible k-points): 4 s on 4 vCPUs (AMD EPYC).", "Together these used 2.0 vCPU-hours."]}}